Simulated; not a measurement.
{"formula": "Sr2Mg3Ag2", "space_group": "C2/m", "property": "orbital make-up of the electronic states", "method": {"name": "r²SCAN, with Löwdin's projections of the states", "program": "our DFT code", "known_error": "In our tests on 61 crystals, our DFT code and VASP agreed within 0.05 eV on a centre and 1 point on a share nine times in ten, but another choice of orbitals often changes a share by 10 to 60% of itself, and typically moves a centre by 0.1 eV, or by 0.3 for an early metal's d and 0.7 for a metal's p."}, "notes": ["Our DFT code projects the states on free atoms' orbitals, made orthogonal by Löwdin's method, and our own script averages over energy, so counts and shares are approximate.", "A shell's centre is the mean energy of the middle 80% of its filled states, over all its element's atoms, and its marks are the means around their 10% and 90% points. Its count includes its share of the bonds, so a formally empty shell has one too.", "Energies are from the Fermi level, and states are counted down to −12 eV. A shell may have gaps between its marks, so its centre is a mean and needn't be a level. Weight in a distant band can pull a mark far out, and the centre too.", "Densities of states are of both spins, and are converged to about 5%, except beside narrow peaks and in dips. Those at the Fermi level are averaged over about 0.1 eV, so beside a steep edge they take in its tail.", "The empty d shell of Sr is projected on for the shares, and not for the counts.", "The d shell of Sr is wide enough to take in part of the neighbours' states, so its weight at the Fermi level can be too high."], "caution": "Some of these results are doubtful; see the notes after them.", "structure": {"cell": {"a": 11.534, "b": 4.585, "c": 8.123, "beta": 116.4}, "sites": [["Sr", "4i", 0.362, 0, 0.2248], ["Mg", "2a", 0, 0, 0], ["Mg", "4i", 0.1442, 0, 0.4338], ["Ag", "4i", 0.3631, 0, 0.7954]], "relaxed_in": "r²SCAN", "starting_structure": "a calculated one from the Alexandria database"}, "values": {"filled_shells": {"Ag 4d": {"electrons_per_atom": 9.9, "centre_eV": -5.17, "lower_mark_eV": -5.5, "upper_mark_eV": -4.9}}, "states_at_the_fermi_level_per_eV_per_atom": 0.47, "mean_states_per_eV_per_atom_in_ranges_from_the_fermi_level": {"−1.5 to 0 eV": 0.44, "−0.3 to 0 eV": 0.5, "0 to 0.3 eV": 0.48, "0 to 1.5 eV": 0.58}, "shares_at_the_fermi_level_percent": {"Sr 4d": 43, "Ag 4d": 2, "the rest": 55}, "states_at_the_fermi_level_per_eV_per_atom_of_its_element": {"Sr 4d": 0.71, "Ag 4d": 0.025}}, "ground_state": {"method": "r²SCAN", "program": "our DFT code", "energy_above_hull_meV_per_atom": 5, "magnetic_order": "none"}, "notes_on_the_results": {"notes": ["Within 1.5 eV of the Fermi level the density of states, per eV and atom and averaged over about 0.1 eV, is highest (0.78) at +0.60 eV. Within 1.5 eV of the Fermi level it is lowest (0.36) at the lower end of that range.", "The rest of the states lies in shells that aren't named, such as most elements' outer s, or in no orbital, as between the atoms. At the Fermi level it is so large that the named shells are a poor description. Most metals' empty p shells aren't projected on, so their neighbours' counts and shares take in part of that weight."]}, "run_times": {"this_property": ["Our DFT code, r²SCAN single point with density of states, 2 runs (7 atoms, 9×9×9 k-mesh, 17×17×17 k-mesh for the density of states): 72 to 74 s each on 16 vCPUs (AMD EPYC).", "Of these, the runs added for the analysis of the shells (methods run: r²SCAN) used 20 vCPU-minutes.", "Of these, the runs added for the analysis of the Fermi level (methods run: r²SCAN) used 19 vCPU-minutes.", "A calculation may also rest on runs that weren't added for it."]}}